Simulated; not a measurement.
{"formula": "InSnBi", "space_group": "R3m", "property": "band gap", "method": {"name": "HSE06, without phonons or spin–orbit coupling, but for the values that name the coupling", "program": "dft", "known_error": "In our tests HSE06 closed several narrow gaps, of up to 0.3 eV, and an optical one of 0.75 eV. A zero can also be false where the real crystal has a lower symmetry."}, "structure": {"cell": {"a": 4.287, "c": 17.428}, "sites": [["In", "3a", 0, 0, 0], ["Sn", "3a", 0, 0, 0.2227], ["Bi", "3a", 0, 0, 0.7856]], "relaxed_in": "r²SCAN+rVV10", "starting_structure": "a calculated one from the Alexandria database"}, "values": {"band_gap_eV": 0.0, "band_gap_with_spin_orbit_eV": 0.0}, "ground_state": {"method": "r²SCAN+rVV10", "program": "dft", "energy_above_hull_meV_per_atom": 111, "band_gap_eV": 0.0, "band_gap_with_spin_orbit_eV": 0.0, "magnetic_order": "none"}, "notes_on_the_results": {"notes": ["When HSE06 is made self-consistent with spin–orbit coupling, there is still no gap.", "The remaining notes are on the crystal's structure and ground state.", "The crystal's relaxation began in space group Cm with 3 atoms in the primitive cell, and ended within 0.03 Å of the higher symmetry of space group R3m."]}, "run_times": {"this_property": ["HSE06 single point with band energies (3 atoms, 192 k-points, bands at 9 k-points): 25 s on 16 vCPUs (Intel Xeon).", "r²SCAN+SOC single point with band energies (3 atoms, 320 k-points, with a search for the band edges over many further k-points): 18 s on 16 vCPUs (Intel Xeon).", "HSE06+SOC single point with band energies (3 atoms, 192 k-points, bands at 5 k-points): 5.8 min on 16 vCPUs (Intel Xeon).", "r²SCAN single point (3 atoms, 98 k-points): 13 s on 4 vCPUs (Intel Xeon).", "r²SCAN single point (3 atoms, 2,673 k-points): 19 s on 16 vCPUs (Intel Xeon).", "r²SCAN single point with band energies (3 atoms, 500 k-points, bands at 636 k-points): 36 s on 4 vCPUs (Intel Xeon).", "Together these used 1.9 vCPU-hours."]}}